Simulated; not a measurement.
{"material": "amorphous SiO₂/largely crystalline HfO₂ with an oxide layer of 50% Ba and 50% W", "family": "dipole layers between amorphous silica and largely crystalline hafnia", "design": {"dopant": "Ba", "codopant": "W", "share": 50}, "added_cations_1e14_per_cm2": {"Ba": 3.63, "W": 3.63}, "method": "Learned potentials made this structure. NEP89 quenched the two films, and PET-MAD relaxed them, and then, with every mass set to 25 u, melted the middle of the stack at 5000 K, held it at 3200 K for 4.5 ps, cooled it to 1400 K in 9 ps and then to 100 K, and relaxed it. r²SCAN at 500 eV (PAW, Γ point, dipole correction) then relaxed it for up to 12 steps, towards 0.12 eV/Å. Atoms tagged 0 stayed where the potentials put them, and those tagged 2 moved as one body. The undoped stacks' and crystalline oxides' values were calculated beforehand in the DFT code, with the same PAW files. A threshold shift is the vacuum step of a blank, which is the same stack with a layer of HfO₂, less this stack's.", "check_against_measurements": "This method missed its check: for six elements, differences between mean shifts were 0.32 V off, where 0.25 was allowed and predicting no change gives 0.44. That supports a large change's direction, and not its size. The other quantities are unchecked. No measured shift was compared for Ba. No measured shift was compared for W.", "limits": "There is no silicon channel, gate metal or fixed charge, and the layer was put at the interface by hand. The potentials have no explicit long-range electrostatics. PET-MAD's energies favour large dipoles more than r²SCAN's do, so it probably exaggerates differences between layers. The slab's free faces can set its gap. The melt's height is fixed by an assumed volume for each oxide, which the added thickness mostly repeats.", "note": "This is one small glass. Its step scatters from glass to glass by 0.6 to 1.2 V, depending on the layer, so only the mean of many is a prediction. A state's shares are as the DFT code divides it among the atoms, and another division would give other shares.", "zero_of_the_shifts": "The blank only adds HfO₂ to HfO₂, which should shift nothing, yet its vacuum step lies 0.26 ± 0.05 V from that of the stack with no layer, for an unknown cause. So the zero of these shifts is unsure by about that much, and those from the blank were mostly more negative than the measured ones.", "threshold_shift_of_all_cells_V": {"mean": -0.804, "standard_error": 0.086, "cells": 128, "mean_from_the_stack_with_no_layer": -0.54}, "r2SCAN": {"vacuum_step_hafnia_less_silica_eV": -0.502, "slab_gap_eV": 3.591, "highest_filled_state_shares": {"Si": 0.0, "O": 0.95, "Hf": 0.05, "Ba": 0.0, "W": 0.0}, "lowest_empty_state_shares": {"Si": 0.01, "O": 0.42, "Hf": 0.01, "Ba": 0.02, "W": 0.54}, "threshold_shift_V": -1.473, "largest_force_left_eV_per_angstrom": 0.105, "dopants": {"Ba": {"effective_coordination_number": 6.46, "oxygen_bond_angstrom": 2.771, "share_of_its_oxygens_on_Si": 0.29, "share_of_its_oxygens_on_Hf": 0.43}, "W": {"effective_coordination_number": 3.99, "oxygen_bond_angstrom": 1.787, "share_of_its_oxygens_on_Si": 0.12, "share_of_its_oxygens_on_Hf": 0.38}}, "Si_O_Si_bridges": 47, "oxygens_on_one_Si": 3, "O_O_bonds": 0}, "structure_from_the_learned_potentials": {"cell_angstrom": [10.5, 10.5, 30.0], "elements": "Si Si O O O Si O Si Si O O Si O O Si O O O O O O Si O O Si Si Si Si O O O Si O O O O Si O Si O O O O O Si O O O Si O O Si O Si O O Si O O O Si O Si O O O O O Si O Si O O O O Hf O Hf O Hf O O Hf O Hf Hf O O Hf O O O Hf O Hf O Hf O O O Hf O Hf O Hf Hf O Hf O O O O O O O O O O O O Hf O O O O Hf Hf O O Hf O O O Hf Hf Hf O Hf O O Hf O O O O O O O O Ba O W Ba O W W W O O O O O O O Ba O O Ba", "tags": "011011000100011110110110101111011001110111111100100100111010000011000100212111112222122221121212211111221112212111212121221212121222212221112211111111111111111111111111", "positions_angstrom": [[5.265, 9.789, 6.113], [7.596, 5.721, 9.148], [1.478, 6.106, 13.431], [4.364, 3.748, 6.518], [8.721, 5.322, 10.283], [1.491, 4.735, 12.53], [2.082, 4.79, 7.169], [4.171, 7.804, 8.127], [0.012, 1.104, 6.84], [3.861, 9.78, 11.776], [4.382, 6.175, 7.846], [0.307, 8.926, 5.849], [2.952, 1.602, 7.323], [9.735, 1.321, 13.057], [9.244, 8.332, 11.272], [8.292, 3.426, 13.026], [6.935, 5.717, 12.545], [5.263, 8.869, 7.491], [9.831, 3.02, 10.944], [9.676, 9.775, 11.836], [6.665, 4.502, 8.639], [3.851, 8.239, 11.256], [1.794, 2.934, 9.06], [0.81, 10.486, 5.952], [0.174, 10.355, 13.045], [8.231, 9.89, 6.086], [1.205, 7.505, 12.622], [6.579, 6.986, 11.602], [3.019, 4.228, 12.451], [1.537, 0.605, 12.371], [0.596, 0.721, 8.338], [6.962, 4.289, 13.252], [0.501, 3.645, 13.203], [3.448, 6.298, 5.477], [4.139, 8.991, 5.187], [7.705, 8.154, 11.835], [2.911, 0.584, 11.524], [6.897, 2.426, 10.599], [2.056, 1.378, 8.656], [2.433, 7.562, 11.561], [9.276, 8.285, 9.674], [5.902, 9.683, 14.457], [6.601, 6.679, 10.023], [5.551, 3.478, 13.005], [10.1, 4.458, 10.233], [3.898, 1.818, 11.928], [1.498, 8.148, 5.058], [10.365, 4.466, 8.645], [9.756, 2.83, 12.557], [6.758, 9.815, 5.427], [2.825, 8.132, 7.268], [6.023, 3.281, 9.596], [8.307, 6.558, 7.938], [2.994, 7.885, 5.661], [4.064, 8.142, 9.676], [2.682, 0.6, 9.914], [4.286, 3.397, 11.916], [8.932, 0.849, 6.477], [10.262, 7.267, 11.902], [9.318, 9.075, 5.159], [3.603, 5.219, 6.738], [0.397, 2.699, 6.73], [4.455, 2.186, 7.125], [5.073, 0.924, 6.288], [4.797, 3.978, 10.508], [0.889, 5.05, 11.043], [5.297, 2.321, 8.524], [10.45, 8.149, 7.267], [1.056, 3.74, 7.838], [5.115, 7.534, 12.0], [9.045, 8.014, 8.097], [8.076, 9.159, 7.519], [2.123, 5.702, 24.883], [2.153, 3.296, 17.559], [9.119, 5.701, 24.879], [9.116, 8.662, 19.534], [7.43, 4.684, 19.302], [3.864, 6.048, 20.781], [9.108, 3.182, 17.56], [7.338, 0.745, 20.824], [9.112, 2.892, 24.939], [2.118, 0.451, 24.889], [0.37, 1.743, 24.517], [0.374, 0.489, 22.933], [9.054, 3.3, 19.641], [9.125, 9.58, 23.419], [9.124, 0.452, 24.89], [0.369, 3.216, 23.13], [3.871, 6.991, 24.515], [9.154, 1.839, 21.045], [7.407, 7.393, 19.083], [5.62, 8.141, 24.942], [7.377, 6.051, 20.767], [5.616, 0.451, 24.875], [2.074, 8.578, 19.671], [7.378, 0.484, 22.932], [2.122, 4.329, 23.411], [6.876, 4.381, 14.905], [5.619, 7.148, 20.887], [2.094, 4.625, 21.269], [5.623, 3.353, 19.63], [5.562, 9.827, 21.19], [9.116, 4.326, 23.413], [7.357, 5.738, 22.933], [0.348, 5.99, 20.767], [3.882, 0.736, 20.82], [0.362, 4.63, 19.257], [5.614, 4.331, 23.415], [2.123, 2.893, 24.939], [9.124, 7.152, 20.959], [2.121, 8.143, 24.941], [3.846, 4.653, 19.354], [2.122, 9.828, 21.296], [5.585, 1.878, 21.111], [7.375, 8.462, 23.13], [9.132, 4.617, 21.267], [5.616, 5.699, 24.893], [9.14, 9.834, 21.251], [3.859, 0.482, 22.927], [0.634, 1.446, 16.173], [5.621, 9.573, 23.412], [5.613, 2.891, 24.939], [10.348, 7.271, 15.603], [3.872, 8.458, 23.122], [7.366, 9.873, 19.367], [3.866, 1.742, 24.509], [2.189, 3.359, 19.647], [3.868, 3.206, 23.114], [5.64, 4.622, 21.246], [7.37, 6.991, 24.517], [0.374, 8.462, 23.12], [0.375, 5.739, 22.928], [7.363, 3.211, 23.12], [0.379, 0.738, 20.808], [0.374, 6.995, 24.511], [2.122, 9.579, 23.413], [3.875, 5.735, 22.931], [5.63, 8.631, 19.429], [2.118, 1.858, 21.033], [0.311, 4.338, 15.964], [7.366, 1.745, 24.511], [9.126, 8.141, 24.942], [3.924, 2.122, 19.235], [7.31, 2.181, 19.36], [4.022, 7.669, 15.34], [9.248, 9.046, 17.335], [5.663, 3.728, 17.444], [3.893, 4.484, 15.373], [3.739, 9.925, 19.262], [3.277, 0.7, 17.0], [1.134, 8.898, 13.407], [10.442, 8.967, 16.028], [2.265, 6.118, 16.574], [9.957, 10.035, 14.6], [5.345, 3.597, 15.72], [5.601, 8.402, 15.638], [0.384, 2.94, 17.05], [1.569, 9.087, 16.754], [5.051, 1.898, 15.427], [0.41, 7.374, 19.138], [6.864, 7.17, 15.549], [5.496, 9.074, 17.332], [0.403, 2.143, 19.118], [3.752, 7.413, 19.143], [8.458, 5.738, 16.923], [2.092, 7.135, 21.082], [0.416, 9.879, 19.352], [6.969, 0.604, 12.346]]}, "structure_after_r2SCAN": {"cell_angstrom": [10.5, 10.5, 30.0], "elements": "Si Si O O O Si O Si Si O O Si O O Si O O O O O O Si O O Si Si Si Si O O O Si O O O O Si O Si O O O O O Si O O O Si O O Si O Si O O Si O O O Si O Si O O O O O Si O Si O O O O Hf O Hf O Hf O O Hf O Hf Hf O O Hf O O O Hf O Hf O Hf O O O Hf O Hf O Hf Hf O Hf O O O O O O O O O O O O Hf O O O O Hf Hf O O Hf O O O Hf Hf Hf O Hf O O Hf O O O O O O O O Ba O W Ba O W W W O O O O O O O Ba O O Ba", "tags": "011011000100011110110110101111011001110111111100100100111010000011000100212111112222122221121212211111221112212111212121221212121222212221112211111111111111111111111111", "positions_angstrom": [[5.265, 9.789, 6.113], [7.569, 5.744, 9.142], [1.442, 6.242, 13.395], [4.364, 3.748, 6.518], [8.705, 5.39, 10.265], [1.459, 4.854, 12.524], [2.082, 4.79, 7.169], [4.171, 7.804, 8.127], [0.012, 1.104, 6.84], [3.838, 9.846, 11.78], [4.382, 6.175, 7.846], [0.307, 8.926, 5.849], [2.952, 1.602, 7.323], [9.709, 1.438, 12.995], [9.209, 8.449, 11.252], [8.246, 3.542, 13.072], [6.988, 5.855, 12.47], [5.263, 8.869, 7.491], [9.8, 3.123, 10.968], [9.631, 9.892, 11.834], [6.665, 4.502, 8.639], [3.817, 8.315, 11.239], [1.794, 2.934, 9.054], [0.81, 10.486, 5.952], [0.199, 10.506, 12.99], [8.231, 9.89, 6.086], [1.155, 7.62, 12.565], [6.552, 7.096, 11.54], [2.972, 4.308, 12.411], [1.555, 0.773, 12.348], [0.596, 0.721, 8.338], [6.94, 4.461, 13.246], [0.462, 3.784, 13.224], [3.448, 6.298, 5.477], [4.139, 8.991, 5.187], [7.648, 8.296, 11.754], [2.938, 0.678, 11.522], [6.876, 2.53, 10.612], [2.056, 1.378, 8.656], [2.386, 7.65, 11.501], [9.29, 8.349, 9.656], [5.709, 10.192, 14.354], [6.568, 6.738, 9.968], [5.518, 3.687, 12.965], [10.083, 4.535, 10.227], [3.929, 1.91, 11.915], [1.498, 8.148, 5.058], [10.365, 4.466, 8.645], [9.713, 2.967, 12.583], [6.758, 9.815, 5.427], [2.825, 8.132, 7.268], [5.984, 3.323, 9.59], [8.307, 6.558, 7.938], [2.994, 7.885, 5.661], [4.054, 8.199, 9.658], [2.708, 0.633, 9.913], [4.265, 3.505, 11.894], [8.932, 0.849, 6.477], [10.193, 7.359, 11.89], [9.318, 9.075, 5.159], [3.603, 5.219, 6.738], [0.397, 2.699, 6.73], [4.455, 2.186, 7.125], [5.073, 0.924, 6.288], [4.741, 4.037, 10.451], [0.862, 5.148, 11.028], [5.297, 2.321, 8.524], [10.45, 8.149, 7.267], [1.056, 3.74, 7.838], [5.081, 7.599, 11.971], [9.045, 8.014, 8.097], [8.076, 9.159, 7.519], [1.613, 6.615, 24.791], [1.663, 4.068, 17.477], [8.609, 6.615, 24.788], [8.595, 9.538, 19.47], [6.943, 5.57, 19.231], [3.354, 6.944, 20.679], [8.616, 4.021, 17.497], [6.836, 1.624, 20.736], [8.602, 3.805, 24.847], [1.608, 1.364, 24.797], [-0.14, 2.656, 24.425], [-0.136, 1.403, 22.842], [8.548, 4.18, 19.583], [8.615, 10.494, 23.328], [8.614, 1.366, 24.799], [-0.141, 4.129, 23.039], [3.361, 7.904, 24.423], [8.653, 2.732, 20.975], [6.905, 8.271, 19.021], [5.11, 9.054, 24.85], [6.87, 6.947, 20.692], [5.106, 1.364, 24.784], [1.576, 9.476, 19.504], [6.869, 1.397, 22.841], [1.612, 5.242, 23.32], [6.792, 4.748, 14.862], [5.11, 8.052, 20.817], [1.595, 5.526, 21.171], [5.129, 4.233, 19.564], [5.073, 10.73, 21.104], [8.606, 5.24, 23.322], [6.847, 6.651, 22.841], [-0.154, 6.889, 20.671], [3.387, 1.621, 20.74], [-0.13, 5.517, 19.151], [5.104, 5.244, 23.324], [1.613, 3.806, 24.848], [8.616, 8.051, 20.896], [1.611, 9.057, 24.849], [3.321, 5.554, 19.218], [1.616, 10.724, 21.164], [5.085, 2.78, 21.039], [6.865, 9.375, 23.038], [8.638, 5.519, 21.176], [5.106, 6.612, 24.802], [8.619, 10.735, 21.165], [3.349, 1.395, 22.836], [0.091, 2.174, 16.18], [5.112, 10.486, 23.32], [5.103, 3.805, 24.848], [10.324, 7.875, 15.858], [3.362, 9.371, 23.031], [6.862, 10.766, 19.254], [3.356, 2.655, 24.417], [1.683, 4.233, 19.582], [3.358, 4.119, 23.023], [5.117, 5.53, 21.145], [6.86, 7.904, 24.425], [-0.136, 9.375, 23.028], [-0.135, 6.652, 22.836], [6.853, 4.125, 23.029], [-0.125, 1.618, 20.726], [-0.136, 7.908, 24.419], [1.612, 10.492, 23.322], [3.365, 6.648, 22.84], [5.131, 9.503, 19.356], [1.617, 2.752, 20.958], [-0.135, 5.056, 15.841], [6.856, 2.658, 24.419], [8.616, 9.054, 24.851], [3.431, 3.015, 19.168], [6.81, 3.066, 19.288], [3.52, 8.465, 15.21], [8.79, 9.715, 17.2], [5.259, 4.571, 17.382], [3.781, 5.184, 15.117], [3.29, 10.811, 19.172], [2.816, 1.573, 16.96], [1.072, 9.038, 13.277], [10.302, 9.567, 16.278], [2.148, 6.636, 16.628], [10.237, 10.402, 14.668], [5.139, 4.247, 15.66], [5.147, 9.038, 15.579], [-0.125, 3.715, 16.987], [1.344, 9.795, 17.18], [4.727, 2.557, 15.507], [-0.143, 8.256, 19.052], [6.215, 7.624, 15.631], [5.038, 9.819, 17.214], [-0.094, 3.028, 19.058], [3.281, 8.285, 19.043], [8.129, 6.595, 16.941], [1.585, 8.034, 20.933], [-0.136, 10.778, 19.253], [6.989, 0.733, 12.313]]}, "run_times": ["melt and quench of 2 cells with the learned potential PET-MAD, 64 runs (168 atoms): 2,217 to 6,016 s each on 4 vCPUs (AMD EPYC, Intel Xeon).", "r²SCAN relaxation, 128 runs (168 atoms): 144 to 1,282 s each on 16 vCPUs (AMD EPYC, Intel Xeon).", "HSE06 single point, 4 runs (168 atoms): 447 to 1,241 s each on 16 vCPUs (AMD EPYC, Intel Xeon)."]}